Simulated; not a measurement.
{"formula": "Sc2Zr2O7", "space_group": "C2/m", "property": "effective masses", "method": {"name": "r²SCAN without spin–orbit coupling or phonons, as the bare bands' conductivity masses, averaged over each edge's carriers at 300 K", "program": "The DFT code and BoltzTraP2 26.3.1", "known_error": "We have no test on bands as narrow as its holes', whose masses depend strongly on the functional, and whose real carriers often hop as small polarons, while in our tests the electrons' masses of 12 semiconductors were 8% off HSE06's."}, "notes": ["A carrier's mass is the harmonic mean over directions.", "The distance to the next band is the least at one k-point, among the states within 0.1 eV of the edge.", "Coordinates of k are in the reciprocal axes of the conventional cell.", "The remaining notes are on the crystal's structure and ground state.", "The gap in r²SCAN is typically 20 to 30% too narrow, by our tests."], "values": {"electron_mass_mₑ": 1.1, "electron_masses_by_direction_mₑ": {"at 20° from the normal to the bc plane": 0.85, "at 20° from c": 1.2, "along b": 1.5}, "electron_density_of_states_mass_mₑ": 1.1, "effective_density_of_conduction_states_at_300_K_per_cm3": 2.9e+19, "conduction_bottom_at": "Γ", "distance_to_the_next_conduction_band_eV": 0.35, "hole_mass_mₑ": 6.1, "hole_masses_by_direction_mₑ": {"along b": 5.2, "at 12° from [10−1]": 5.4, "along [101]": 8.6}, "hole_density_of_states_mass_mₑ": 12, "effective_density_of_valence_states_at_300_K_per_cm3": 1.1e+21, "valence_top_at": "zone-boundary point k = (0, 1, 0.5)", "distance_to_the_next_valence_band_eV": 0.04}, "structure": {"cell": {"a": 6.707, "b": 8.922, "c": 5.479, "beta": 100.57}, "sites": [["Sc", "4g", 0, 0.3113, 0], ["Zr", "4i", 0.2578, 0, 0.3969], ["O", "2c", 0, 0, 0.5], ["O", "4i", 0.4442, 0, 0.7438], ["O", "8j", 0.2284, 0.1846, 0.1953]], "relaxed_in": "r²SCAN", "starting_structure": "a calculated one from the Alexandria database"}, "ground_state": {"method": "r²SCAN", "program": "dft", "energy_above_hull_meV_per_atom": 178, "magnetic_order": "none"}, "run_times": {"this_property": ["r²SCAN single point with band energies (11 atoms, 64 k-points, bands at 97 k-points): 16 s on 4 vCPUs (AMD EPYC).", "r²SCAN single point with band energies, 4 runs (11 atoms, 64 k-points): from 7 s (bands at 243 k-points) to 12 s (bands at 320 k-points) on 16 vCPUs (AMD EPYC), summing to 39 s.", "BoltzTraP2, band interpolation and Boltzmann transport (11 atoms, 6 bands, 598 irreducible k-points): 10 s on 4 vCPUs (AMD EPYC).", "Together these used 12 vCPU-minutes."]}}